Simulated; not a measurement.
{"formula": "ZnInGaO4", "space_group": "R3m", "property": "a dopant's or impurity's charge states, levels and formation energy", "of": {"defect": "Al on Ga's site"}, "series": ["Guests on Ga's site in ZnInGaO4 (R3m)", "Al on Ga's site in different crystals"], "results": {"r²SCAN": {"method": {"name": "r²SCAN supercell at one k-point, searched from several starting structures in PBEsol, corrected for its size, and set against HSE06's band edges", "program": "VASP 6.6.1 for the supercells and the alignment of the band edges, and our DFT code for the host's permittivities, gap in HSE06 and competing phases, with our own scripts for the search, the relaxations and the size correction", "known_error": "As it's run here, against 16 measured levels of s and p elements on a site (12 in Si or Ge), this method was 0.09 eV off on average, or 7% of the gap (34% at worst), where guessing mid-gap is 31% off. That passed our mark. It gave no value for 2 more. The tests of the method as it's run here weren't blind: the calculation, and our rules for which values count, were refined after results on those cases had been seen, though nothing was fitted to them. Formation energies were checked only for 8 interstitial 3d metals in Si, and were 0.43 eV (16%) from measured ones on average, and mostly too low.", "formation_energies": "They are VASP's, all raised by 0.12 eV, which is our DFT code's difference from it on single points at a charge of 0, each with its own elements. That is because VASP's PAW files here are lighter."}, "values": {"host_band_gap_in_HSE06_eV": 3.03, "stable_charges": [0], "further_charges_may_be_stable": true, "transition_levels": [], "formation_energy_with_fermi_level_at_valence_band_top_eV": {"0": 0.2}, "formation_energy_with_fermi_level_in_mid_gap_eV": 0.2, "growth_for_these_energies": {"favours_the_defect": "most", "chemical_potentials_from_elements_at_0_K_eV": {"Al": -6.85, "Ga": -3.76}, "in_equilibrium_with": ["the phases into which the crystal would decompose, in its place", "solid ZnGa₂O₄ from the Materials Project", "solid ZnAl₂O₄ from the Materials Project"]}}, "bader_charges": {"method": "Bader's partition of r²SCAN's density in our DFT code, on VASP's structures and spins, in units of e. They are usually much smaller than formal charges.", "by_the_cell's_charge": {"0": {"guest": 2.59, "atom_that_it_replaces": 1.99, "nearest_neighbours": [{"element": "O", "count": 5, "mean_charge": -1.45, "in_the_perfect_crystal": -1.33}]}}}, "second_code": {"method": "Our DFT code repeated the stable states in r²SCAN as single points on VASP's structures and spins, with its own PAW files and its own energies of the elements. It then searched each for a lower electronic state, with the spin free and the atoms held. The structures, the band edges, any change in a larger supercell and any hydrogen-like estimate are taken from the first calculation, so those aren't checked. For a localised carrier only the closed shell at its structure was repeated, since its energy is taken from that.", "formation_energy_from_the_elements_in_mid_gap": {"VASP_eV": -3.01, "dft_eV": -2.89, "difference_as_percent": 4.1}, "search_by_charge": {"0": "It found no state more than 0.05 eV lower."}}}, "HSE06": {"method": {"name": "HSE06 supercell at one k-point, with the atoms relaxed from where r²SCAN left them after a search in PBEsol, and corrected for its size", "program": "Our DFT code, after the semilocal runs in VASP 6.6.1, with our own scripts for the search, the relaxations and the size correction", "known_error": "As it's run here, against 18 measured levels of s and p elements on a site (13 in Si or Ge), this method was 0.08 eV off on average, or 9% of the gap (36% at worst), and mostly too high, where guessing mid-gap is 32% off. That passed our mark. The tests of the method as it's run here weren't blind: the calculation, and our rules for which values count, were refined after results on those cases had been seen, though nothing was fitted to them."}, "values": {"host_band_gap_eV": 3.06, "stable_charges": [0], "further_charges_may_be_stable": true, "transition_levels": []}}, "DD-RSH-CAM": {"method": {"name": "DD-RSH-CAM supercell at one k-point, with the atoms relaxed from where r²SCAN left them after a search in PBEsol, and also from where the other hybrid did, and corrected for its size", "program": "Our DFT code, after the semilocal runs in VASP 6.6.1, with our own scripts for the search, the relaxations and the size correction", "known_error": "As it's run here, against 16 measured levels of s and p elements on a site (13 in Si or Ge), this method was 0.10 eV off on average, or 10% of the gap (42% at worst), and mostly too high, where guessing mid-gap is 31% off. That passed our mark. It gave no value for 2 more. The tests of the method as it's run here weren't blind: the calculation, and our rules for which values count, were refined after results on those cases had been seen, though nothing was fitted to them."}, "values": {"host_band_gap_eV": 4.49, "stable_charges": [1, 0], "further_charges_may_be_stable": true, "transition_levels": [{"charges": "+1/0", "above_valence_band_eV": 1.23, "below_conduction_band_eV": 3.26}], "capture_of_a_carrier": {"charge_before": 1, "captures": "electron", "zero_phonon_line_eV": 3.26, "relaxation_energy_eV": 1.31, "mean_phonon_energy_meV": 59, "huang_rhys_factor": 22.0, "classical_barrier_to_nonradiative_capture_eV": 0.73, "emission_peak_if_radiative_eV": 1.95, "emission_width_at_300_K_eV": 0.73}}}}, "agreement": "The functionals r²SCAN, HSE06 and DD-RSH-CAM disagree on whether this defect can turn positive (a donor level): in r²SCAN and HSE06 it is stable at a charge of 0; in DD-RSH-CAM at +1 and 0. A level counts here however deep it is, and needn't dope the crystal. In r²SCAN and HSE06 a state at a disputed charge isn't counted, so that difference may not be real. Further charges may be stable in each. No level has a value in two of them. These results aren't independent: the hybrids start from r²SCAN's structures and spins, or from each other's, and try no other charge, and r²SCAN takes HSE06's band edges.", "formation_energy_from_the_elements_in_mid_gap": {"about": "The guest comes from its element at 0 K, and any atom that it replaces returns to its own, so no compound limits their chemical potentials. The Fermi level is in the middle of HSE06's gap, and each method has its own lowest charge there. The elements have r²SCAN's structures and magnetic orders in each method, but for weak moments and moves worth under 0.05 eV, and any change that r²SCAN found in a larger supercell is added in each. Unless it's noted otherwise, the r²SCAN and rev-vdW-DF2 values are VASP's, shifted by our DFT code's difference from it on single points in r²SCAN. The HSE06 value comes from the same code and supercells as its levels, with no dispersion forces. The rev-vdW-DF2 value comes from single points in VASP on r²SCAN's structures and spins, at each charge within 0.5 eV of the lowest in r²SCAN. HSE06's and rev-vdW-DF2's formation energies haven't been checked against measurements.", "r²SCAN": {"program": "VASP, shifted towards our DFT code", "charge": 0, "energy_eV": -2.89}, "HSE06": {"program": "our DFT code", "charge": 0, "energy_eV": -2.82, "by_charge_with_fermi_level_at_valence_band_top_eV": {"0": -2.82}}, "rev-vdW-DF2": {"program": "VASP, shifted towards our DFT code", "charge": 0, "energy_eV": -2.93}, "agreement": {"on_the_sign": "they agree", "spread_eV": 0.11, "spread_as_percent_of_the_mean_size": 4}}, "explaining_quantities": {"about": "These are for the first supercell, and the charges that came out stable, except those whose energy is only an estimate. Each functional relaxes from the last one's structure, and stops once it's predicted to gain under 8 meV more (16 in r²SCAN, after its first step), so distances may be a few hundredths of an Å off its own minimum, or still the last one's. One k-point can split bonds that should be equal, by as much as 6% for a soft centre in a narrow gap, and so a splitting of that size doesn't show a real distortion. A guest's move off its site may be false too. Orbitals are Kohn–Sham ones at the supercell's one k-point, which misses the band edges, and count from that functional's own valence-band top with no correction for the cell's charge, so they aren't transition levels. The nearest atoms needn't all be bonded.", "host_band_edges_on_r²SCAN's_structure_with_the_mean_potentials_aligned": {"r²SCAN": {"valence_band_top_eV": 0.0, "conduction_band_bottom_eV": 1.76}, "HSE06": {"valence_band_top_eV": -0.96, "conduction_band_bottom_eV": 2.07}}, "host_static_permittivity_in_r²SCAN_principal_values": [9.4, 9.4, 13.0], "r²SCAN": {"moments_and_shares": "within VASP's atomic spheres", "nearest_atoms_of_the_replaced_atom_Å": {"O": [1.91, 1.91, 1.91, 1.95, 1.97]}, "by_charge": {"+1": {"is_settled": false, "nearest_atoms_Å": {"O": [1.82, 1.82, 1.85, 1.86, 1.98]}, "guest_off_its_site_Å": 0.07, "largest_move_of_a_host_atom_Å": 0.17, "percent_of_the_trapped_carrier_on_the_guest": 0}, "0": {"nearest_atoms_Å": {"O": [1.84, 1.84, 1.84, 1.9, 1.91]}, "guest_off_its_site_Å": 0.01, "largest_move_of_a_host_atom_Å": 0.07, "the_cell's_moment_μB": 0, "highest_filled_orbital": {"eV": -0.15, "percent_on_the_guest": 0}, "lowest_empty_orbital": {"eV": 2.75, "percent_on_the_guest": 1}}}}, "HSE06": {"moments_and_shares": "Hirshfeld's and Voronoi's, in our DFT code", "nearest_atoms_of_the_replaced_atom_Å": {"O": [1.91, 1.91, 1.91, 1.95, 1.97]}, "by_charge": {"+2": {"is_settled": false, "nearest_atoms_Å": {"O": [1.75, 1.79, 1.79, 1.84, 1.94]}, "guest_off_its_site_Å": 0.31, "largest_move_of_a_host_atom_Å": 1.1, "the_cell's_moment_μB": 0, "highest_filled_orbital": {"eV": -0.26, "percent_on_the_guest": 0}, "lowest_empty_orbital": {"eV": 3.88, "percent_on_the_guest": 1}}, "0": {"nearest_atoms_Å": {"O": [1.85, 1.85, 1.85, 1.9, 1.92]}, "guest_off_its_site_Å": 0.0, "largest_move_of_a_host_atom_Å": 0.07, "the_cell's_moment_μB": 0, "highest_filled_orbital": {"eV": -0.14, "percent_on_the_guest": 0}, "lowest_empty_orbital": {"eV": 4.07, "percent_on_the_guest": 1}}}}, "DD-RSH-CAM": {"moments_and_shares": "Hirshfeld's and Voronoi's, in our DFT code", "nearest_atoms_of_the_replaced_atom_Å": {"O": [1.91, 1.91, 1.91, 1.95, 1.96]}, "by_charge": {"+2": {"is_settled": false, "nearest_atoms_Å": {"O": [1.75, 1.78, 1.78, 1.82, 1.95]}, "guest_off_its_site_Å": 0.32, "largest_move_of_a_host_atom_Å": 1.13, "the_cell's_moment_μB": 0, "highest_filled_orbital": {"eV": -0.18, "percent_on_the_guest": 0}, "lowest_empty_orbital": {"eV": 5.35, "percent_on_the_guest": 1}}, "+1": {"nearest_atoms_Å": {"O": [1.81, 1.81, 1.87, 1.87, 1.9]}, "guest_off_its_site_Å": 0.11, "largest_move_of_a_host_atom_Å": 0.13, "the_cell's_moment_μB": 1, "moment_on_the_guest_μB": 0.0, "highest_filled_orbital": {"eV": -0.12, "percent_on_the_guest": 0}, "lowest_empty_orbital": {"eV": 3.47, "percent_on_the_guest": 1}}, "0": {"nearest_atoms_Å": {"O": [1.85, 1.85, 1.85, 1.9, 1.91]}, "guest_off_its_site_Å": 0.01, "largest_move_of_a_host_atom_Å": 0.07, "the_cell's_moment_μB": 0, "highest_filled_orbital": {"eV": -0.08, "percent_on_the_guest": 0}, "lowest_empty_orbital": {"eV": 5.54, "percent_on_the_guest": 1}}}}}, "structure": {"host": {"relaxed_in": "r²SCAN", "relaxed_by": "our DFT code", "cell": {"a": 3.311, "c": 25.765}, "sites": [["Zn", "3a", 0, 0, 0], ["In", "3a", 0, 0, 0.2157], ["Ga", "3a", 0, 0, 0.4317], ["O", "3a", 0, 0, 0.0977], ["O", "3a", 0, 0, 0.3553], ["O", "3a", 0, 0, 0.5074], ["O", "3a", 0, 0, 0.9235]], "starting_structure": "a calculated one from the Materials Project"}, "defect_in_r²SCAN": {"supercell_vectors_Å": [[-4.966, -8.601, 0.0], [4.966, -8.601, 0.0], [-1.655, -4.779, 8.588]], "the_16_nearest_atoms_from_the_guest_by_charge_Å": {"+1, not settled": [["O", -1.56, 0.93, -0.09], ["O", 0.03, -1.82, -0.07], ["O", 1.59, 0.92, -0.19], ["O", 0.05, 0.03, 1.85], ["O", 0.02, 0.02, -1.98], ["Zn", 1.69, 0.98, -2.53], ["Zn", 0.05, -1.9, -2.58], ["Zn", -1.63, 1.0, -2.6], ["Ga", -1.61, -2.83, -0.05], ["Ga", -3.26, 0.02, -0.05], ["Ga", -1.62, 2.87, -0.06], ["Ga", 1.67, -2.85, -0.04], ["Ga", 3.35, 0.0, -0.07], ["Ga", 1.68, 2.9, -0.07], ["In", -1.62, 0.97, 2.97], ["In", 0.03, -1.89, 2.98]], "0": [["O", 0.0, -1.84, -0.01], ["O", -1.59, 0.92, -0.01], ["O", 1.6, 0.92, -0.02], ["O", 0.0, 0.0, 1.9], ["O", 0.0, 0.0, -1.91], ["Zn", 1.64, 0.94, -2.54], ["Zn", 0.0, -1.89, -2.55], ["Zn", -1.64, 0.94, -2.55], ["Ga", -1.64, -2.85, -0.02], ["Ga", -1.65, 2.85, -0.01], ["Ga", 1.65, 2.85, -0.01], ["Ga", -3.29, 0.0, -0.01], ["Ga", 1.65, -2.85, -0.01], ["Ga", 3.3, 0.0, -0.01], ["In", 0.0, -1.9, 3.0], ["In", -1.65, 0.95, 3.0]]}}}, "notes": {"on all the methods": ["Charges from +2 to −2 were calculated, in a supercell of 63 atoms whose images lie 9.9 Å apart. There, at one mean-value k-point, away from Γ, VASP relaxed 29 defect structures with PBEsol, and then, with r²SCAN, the best at each charge that the defect held. A relaxation stops, often at its first step in the second functional, once it is predicted to gain under 4 meV more in the first or 8 meV in the second (16 after its first step), and that gain is counted. One that runs out of steps may have up to 50 meV left. The size correction (after Kumagai and Oba) uses a static permittivity of 9.4 to 13.0 by axis. Of the structures in PBEsol, 4 began from random distortions, at a charge of 0. Where PBEsol left other forms near the best there, the lowest few were relaxed in r²SCAN too. Last, three in PBEsol began from the best structure of a nearby charge. That stage found no clearly lower state that is counted.", "With r²SCAN, VASP also ran the states that are stable or nearly so in a larger supercell, of 175 atoms whose images lie 12.8 Å apart, but at a charge of +1, a carrier that was held in the first cell didn't stay localised there by our test, which can be too strict. So they all keep the first cell's energies, of which that state's is less sure than usual.", "An electron that might trap itself beside it wasn't sought.", "Only the nearest neighbours are listed, so longer bonds may be left out.", "Every value leaves out spin–orbit coupling, which in r²SCAN narrows the host's gap by 0.02 eV (1%).", "The host was relaxed with its symmetry kept. On a coarser k-mesh that both codes took, VASP's gap with the supercell's PAW files differs from our DFT code's in HSE06 by −0.051 eV (−1.7%), and in DD-RSH-CAM by −0.065 eV (−1.5%). The conduction-band bottom is set by our DFT code's gap, so depths below it from VASP's cells would change by as much against VASP's own.", "DD-RSH-CAM's share of exact exchange comes from the electronic permittivity in r²SCAN, and wasn't made self-consistent. Fitted to the screening in the random-phase approximation on r²SCAN's bands, its inverse range is 1.45 Å⁻¹.", "The search can still miss a lower structure. In 91 settled defects of a random sample, twelve further random starting structures at each charge that they held lowered the least energy at some Fermi level by over 0.1 eV in 11, in r²SCAN's first supercell. The median of those falls was 0.4 eV (17% of the gap), and the largest 1.9 eV. Counting unstable charges too, 27 of 424 states fell by over 0.1 eV. This record's values include no such further random structures.", "To scale any error here, 0.1 eV is 3.3% of this crystal's gap in HSE06. The tests and other runs of ours that the methods' notes cite mostly used earlier builds of the programs."], "on r²SCAN": ["Aligned by the mean electrostatic potential, HSE06's valence-band top lies 0.96 eV below r²SCAN's, and its conduction-band bottom 0.32 eV above r²SCAN's, whose gap is 1.76 eV with the supercell's settings. Unless it is said below, a deep level stays put while those edges move, so its depth changes by that edge's shift.", "At a charge of 0, it has 5 O at 1.84 to 1.91 Å, where Ga had 5 O at 1.91 to 1.97 Å. At a charge of +1 the defect has the localised hole. 26% of its orbital is on one O, with 19% on another O and 19% in all on two Zn nearby. The first O's bond to Al, of 1.91 Å, lengthens by 0.07 Å, and its 3 bonds to Zn, of 1.99 Å, lengthen by 0.02 Å.", "At a charge of +2 it or the atoms near it can rearrange, but the best such structure that was found misses being stable by 0.51 eV where it comes nearest: it has 5 O at 1.76 to 1.94 Å, where Ga had 5 O at 1.91 to 1.97 Å, and lies 0.3 Å off the site, and one O atom has moved 1.1 Å off its site, and two O have formed a bond of 1.54 Å.", "These energies put the crystal 22 meV per atom above its competing phases of other formulas, which is within the functional's error, so it is taken as level with them, which narrows the chemical potentials' range or fixes them.", "The following capture's numbers are only for information, and aren't settled, since the energy of one of its two charges isn't. At a charge of +1 the defect can capture an electron from the conduction-band bottom, which frees 2.79 eV. The atoms then move, by 1.4 amu^½ Å in mass-weighted distance, and give 0.54 eV to phonons, so the emission peaks at 2.24 eV. Of that relaxation, 0.29 eV is the correction for the cell's size, mostly for the ions' polarisation beyond it. The motion and its forces are only those within the cell. By the forces that set off that motion, the phonons' mean energy is 59 meV, and so the Huang–Rhys factor is 9.2. That makes the band 0.42 eV wide at half its height in the cold, and 0.47 eV at 300 K. The two states' parabolas cross 2.3 eV up, which is the classical barrier to capture without light. Any error in HSE06's gap passes into these energies.", "At a charge of +1 the hole was trapped only in the first supercell, so it may be shallow, and that charge's energy and levels aren't settled. Whether a charge more positive than 0 is stable isn't known, since that turns on an energy that this method can't give.", "These numbers aren't settled, and are only for information. With the Fermi level at the valence-band top, the formation energy came out at 0.47 eV at a charge of +2 and −0.04 eV at +1. A localised carrier's energy is from an orbital of the distorted cell without it, and moves with its band edge from r²SCAN to HSE06. Counted from the valence-band top, the runs put the level (+1/0) at 0.24 eV.", "O₂ is taken as no richer than at 1000 K and 1 bar, and all else is at 0 K.", "HSE06 often makes so wide a gap too narrow, by a few tenths of an eV or, in the widest, by over 2 eV, so levels may lie further from one edge or both than is given, and one just inside the true gap may be missed. The edges' error also passes into the formation energies of charged states, and of those with a shallow or localised carrier.", "The chemical potentials rest on energies at 0 K in r²SCAN, by our DFT code, of the elements, the host and any competing phases, each relaxed within its symmetry and searched for lower magnetic states in small cells. Those phases were picked from lists of known and predicted crystals by earlier calculations and learned potentials' estimates, so one may have been missed. Unmeasured cells that seem to be only the host with a little of the guest weren't counted.", "The formation energy depends only on the difference between the two chemical potentials, and other pairs may give the same."], "on HSE06": ["Our DFT code then relaxed the perfect cell and four of the defect's structures in HSE06, on the same lattice. The perfect cell's atoms moved by up to 0.01 Å, which gained 0.02 eV, and the defect's structures were given the same moves beforehand. The valence-band top and the gap of 3.06 eV are HSE06's by our DFT code for the crystal's own cell, whose atoms were relaxed likewise, but on a k-mesh and with its symmetry kept. That widened the gap by 0.03 eV.", "At a charge of +2, some of the holes are in a bond between the host's own O atoms. In HSE06 the lowest such bond that we found in the perfect crystal, calculated likewise, has its own level (+2/0) 0.03 eV above the valence-band top. The defect's state in HSE06 lies only 0.09 eV lower than it would with such holes in such bonds far away (by that bond's energy in the first supercell), so they are taken as the host's, and that method counts no charge from +2 up. Whether a charge more positive than 0 is stable isn't known.", "At each structure's end our DFT code searched for a lower electronic state, with the net spin free. The atoms were held in that search, so it can miss a state that is lower only once they have moved. For the states that count it found none more than 0.03 eV lower.", "As the Fermi level rises through the gap, the defect's charge seems to go from +2 to 0. (+2/0) isn't settled, and came out 0.01 eV above the valence-band top and 3.05 eV below the conduction-band bottom. It takes more than one electron at once, but there the charge +1 lies 0.01 eV higher, so near that a negative U isn't shown. No negative state was found to be stable in the gap.", "Counting from the valence-band top, the study from r²SCAN's energies, in HSE06's gap of 3.03 eV on r²SCAN's structure, has (+1/0) at 0.24 eV. That study's energy at a charge of +1 isn't plain r²SCAN's, whose self-interaction tends to spread a carrier. The trapped hole's energy is taken from its orbital, as calculated in the same structure without that carrier. Not all of that study's levels are settled.", "At a charge of 0, it has 5 O at 1.85 to 1.92 Å, where Ga had 5 O at 1.91 to 1.97 Å. At a charge of +2, it has 5 O at 1.75 to 1.94 Å, where Ga had 5 O at 1.91 to 1.97 Å, and lies 0.3 Å off the site, and one O atom has moved 1.1 Å off its site, and two O have formed a bond of 1.50 Å.", "The defect's own relaxation in HSE06 gained 0.06 eV at +2, 0.07 eV at +1 and 0.01 eV at 0.", "That near the valence-band top, and at so high a charge, (+2/0) may not lie in the gap at all, given the error of the correction for the cell's size.", "HSE06 often makes so wide a gap too narrow, by a few tenths of an eV or, in the widest, by over 2 eV, so levels may lie further from one edge or both than is given, and one just inside the true gap may be missed.", "This Al has no valence electron left to give once the defect's charge is 0, so at +2 the further holes are on the host's atoms."], "on DD-RSH-CAM": ["Our DFT code then relaxed the perfect cell and five of the defect's structures in DD-RSH-CAM, on the same lattice. The perfect cell's atoms moved by up to 0.02 Å, which gained 0.06 eV, and the defect's structures were given the same moves beforehand. The valence-band top and the gap of 4.49 eV are DD-RSH-CAM's by our DFT code for the crystal's own cell, whose atoms were relaxed likewise, but on a k-mesh and with its symmetry kept. That widened the gap by 0.06 eV. DD-RSH-CAM's share of exact exchange falls from 100% at short range to 24% at long range, which is the inverse of the crystal's electronic permittivity, and is half way between at 0.3 Å.", "At a charge of +2, some of the holes are in a bond between the host's own O atoms. In DD-RSH-CAM the lowest such bond that we found in the perfect crystal, calculated likewise, has its own level (+2/0) 1.17 eV above the valence-band top. The defect's state in DD-RSH-CAM lies only 0.08 eV lower than it would with such holes in such bonds far away (by that bond's energy in the first supercell), so they are taken as the host's, and that method counts no charge from +2 up. Whether a charge more positive than +1 is stable isn't known.", "At each structure's end our DFT code searched for a lower electronic state, with the net spin free. The atoms were held in that search, so it can miss a state that is lower only once they have moved. For the states that count it found none more than 0.03 eV lower.", "At a charge of +1 the defect was also relaxed from the structure and spin that it has in HSE06, which gave no clearly lower state that it holds tightly.", "As the Fermi level rises through the gap, the defect's charge seems to go from +2 to +1, then 0. (+2/+1) isn't settled, and came out 1.07 eV above the valence-band top and 3.42 eV below the conduction-band bottom. (+1/0) lies 1.23 eV above the valence-band top and 3.26 eV below the conduction-band bottom. No negative state was found to be stable in the gap.", "Counting from the valence-band top, the study from r²SCAN's energies, in HSE06's gap of 3.0 eV, has (+1/0) at 0.24 eV. That puts (+1/0) 2.79 eV below HSE06's conduction-band bottom. That study's energy at a charge of +1 isn't plain r²SCAN's, whose self-interaction tends to spread a carrier. The trapped hole's energy is taken from its orbital, as calculated in the same structure without that carrier. Not all of that study's levels are settled.", "At a charge of 0, it has 5 O at 1.85 to 1.91 Å, where Ga had 5 O at 1.91 to 1.96 Å. At a charge of +1, with one unpaired electron and 78% of the atoms' spin on one O, it has 5 O at 1.81 to 1.90 Å, where Ga had 5 O at 1.91 to 1.96 Å. At a charge of +2, it has 5 O at 1.75 to 1.95 Å, where Ga had 5 O at 1.91 to 1.96 Å, and lies 0.3 Å off the site, and one O atom has moved 1.1 Å off its site, and two O have formed a bond of 1.46 Å.", "The defect's own relaxation in DD-RSH-CAM gained 0.10 eV at +2, 0.44 eV at +1 and 0.01 eV at 0.", "At a charge of +1 the defect can capture an electron from the conduction-band bottom, which frees 3.26 eV. The atoms then move, by 2.1 amu^½ Å in mass-weighted distance, and give 1.31 eV to phonons, so the emission peaks at 1.95 eV. Of that relaxation, 0.33 eV is the correction for the cell's size, mostly for the ions' polarisation beyond it. The motion and its forces are only those within the cell. By the forces that set off that motion, the phonons' mean energy is 59 meV, and so the Huang–Rhys factor is 22. That makes the band 0.66 eV wide at half its height in the cold, and 0.73 eV at 300 K. The two states' parabolas cross 0.73 eV up, which is the classical barrier to capture without light. Any error in DD-RSH-CAM's gap passes into these energies. Stiff modes rule the phonons' mean energy, so the Huang–Rhys factor is a lower bound. This hybrid's light, as it's calculated here, wasn't checked against measurement. In r²SCAN a carrier at a charge of +1 didn't stay localised in the larger supercell. The hybrid wasn't run there, so the first cell's small size may be what holds its own, and this capture's numbers are less sure.", "In the study in r²SCAN, the last hole at a charge of +1 is bound hardly more deeply, if at all, than one that traps itself in the perfect crystal, which gains perhaps 0.25 eV with its self-interaction avoided. So it may belong or pass to the host, and that charge may not be stable. In our tests on oxides of Zn, Cd or main-group metals, DD-RSH-CAM's gap was usually wider than the measured one, in nine of them by 0.7 eV on average. So this gap may be too wide, and levels may lie nearer one edge or both than is given.", "The search can miss holes that are trapped on separate anions, and the hybrid was given a further start for them only where its notes say so, on one choice of atoms. So a state with several holes may lie lower than any here, by some tenths of an eV or more, which would move or add levels on the valence band's side.", "This Al has no valence electron left to give once the defect's charge is 0, so at +2 the further holes are on the host's atoms."]}, "run_times": ["HSE06 single point, with a search for lower states, in our DFT code (63 atoms): 171 s on 8 vCPUs (AMD EPYC).", "HSE06 relaxation, with a search for lower states, in our DFT code (63 atoms): 124 s on 8 vCPUs (AMD EPYC).", "HSE06 band edges of the host in our DFT code (7 atoms): 11 s on 16 vCPUs (AMD EPYC).", "HSE06 relaxation of the host's own cell in our DFT code (7 atoms): 36 s on 8 vCPUs (AMD EPYC).", "HSE06 band edges of the host in our DFT code (7 atoms): 19 s on 8 vCPUs (AMD EPYC).", "HSE06 relaxation, with a search for lower states, in our DFT code, 3 runs (63 atoms): 15 to 25 s each on one H200.", "HSE06 relaxation, with a search for lower states, in our DFT code (63 atoms): 51 s on one H100.", "DD-RSH-CAM single point, with a search for lower states, in our DFT code (63 atoms): 296 s on 8 vCPUs (AMD EPYC).", "DD-RSH-CAM relaxation, with a search for lower states, in our DFT code (63 atoms): 214 s on 8 vCPUs (AMD EPYC).", "DD-RSH-CAM band edges of the host in our DFT code (7 atoms): 19 s on 16 vCPUs (AMD EPYC).", "DD-RSH-CAM relaxation of the host's own cell in our DFT code (7 atoms): 60 s on 8 vCPUs (AMD EPYC).", "DD-RSH-CAM band edges of the host in our DFT code (7 atoms): 63 s on 8 vCPUs (Intel Xeon).", "DD-RSH-CAM relaxation, with a search for lower states, in our DFT code (63 atoms): 38 s on one H100.", "DD-RSH-CAM relaxation, with a search for lower states, in our DFT code, 4 runs (63 atoms): 24 to 49 s each on one H200.", "DD-RSH-CAM single point, with a search for lower states, in our DFT code (63 atoms): 13 s on one H200.", "HSE06 single point of a reference in our DFT code, 2 runs (1 to 4 atoms): 11 to 37 s each on 8 vCPUs (AMD EPYC).", "r²SCAN single point, with a search for lower states, in our DFT code, 3 runs (63 atoms): 30 to 34 s each on 8 vCPUs (AMD EPYC).", "r²SCAN single point of a reference in our DFT code, 2 runs (1 to 4 atoms): 3 to 4 s each on 8 vCPUs (AMD EPYC)."]}